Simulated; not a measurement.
{"formula": "La3YGe2", "space_group": "Immm", "property": "plasma frequency and Fermi velocity", "method": {"name": "r²SCAN", "program": "The DFT code and BoltzTraP2 26.3.1", "known_error": "In our tests on 28 metals, its plasma frequencies missed the measured ones by 13% in the median and were mostly too high, most of all in the magnets Fe and FeSn, at 1.7 and 2.6 times the measured."}, "notes": ["BoltzTraP2 interpolated the bands from 280 irreducible k-points. The sums over the Fermi surface are at 300 K, without spin–orbit coupling. The plasma frequency is Drude's, unscreened. All electrons are taken to have one mean free path λ, which isn't calculated. Correlations that make electrons heavier are left out.", "These are the figures of the magnetic order that is given, and can change much with that order.", "The remaining notes are on the crystal's structure and ground state.", "r²SCAN can give a metal moments that are too large, or that the real one lacks, and can choose the wrong order."], "structure": {"cell": {"a": 4.51, "b": 4.687, "c": 16.816}, "sites": [["La", "2a", 0, 0, 0], ["La", "4j", 0.5, 0, 0.1824], ["Y", "2c", 0.5, 0.5, 0], ["Ge", "4j", 0.5, 0, 0.3707]], "relaxed_in": "r²SCAN", "starting_structure": "a calculated one from the Alexandria database"}, "values": {"plasma_frequency_eV": 2.38, "rms_fermi_velocity_1e5_m_per_s": 3.16, "resistivity_times_mean_free_path_1e-16_ohm_m2": 28.5, "lowest_plasma_frequency_eV": 1.13, "highest_plasma_frequency_eV": 2.82, "resistivity_times_mean_free_path_along_best_axis_1e-16_ohm_m2": 20.4, "resistivity_times_mean_free_path_along_worst_axis_1e-16_ohm_m2": 119}, "ground_state": {"method": "r²SCAN", "program": "dft", "energy_above_hull_meV_per_atom": 62, "magnetic_order": "antiferromagnetic"}, "notes_on_the_results": {"notes": ["The plasma frequency is 2.82 eV along a, 2.78 along b and 1.13 along c, with a root mean square of 2.38. On their own k-mesh, these sums have 0.64 states per eV and atom at the Fermi level.", "The resistivity times λ is 20.4 × 10⁻¹⁶ Ω m² along a, 20.9 along b and 119 along c, with a harmonic mean of 28.5."]}, "run_times": {"this_property": ["r²SCAN single point with band energies, 5 runs (12 atoms, 256 k-points, spin-polarised): from 31 s (bands at 48 k-points) to 2.0 min (bands at 320 k-points) on 16 vCPUs (AMD EPYC), summing to 6.3 min.", "BoltzTraP2, band interpolation and Boltzmann transport, 3 runs (12 atoms, 16 bands): from 4 s (48 irreducible k-points) to 5 s (280 irreducible k-points) on 4 vCPUs (AMD EPYC), summing to 13 s.", "Together these used 1.7 vCPU-hours."]}}